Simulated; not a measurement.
{"formula": "BaLa2In2S7", "space_group": "Pbam", "property": "Seebeck coefficient against doping and temperature", "of": {"carriers": "holes"}, "method": {"name": "Boltzmann equation at a constant relaxation time, on HSE06's bands with spin–orbit coupling, as our own script fitted them to its levels and r²SCAN's", "program": "The DFT code and BoltzTraP2 26.3.1", "known_error": "In our only tests with gaps over 1 eV in r²SCAN, on three oxides and TiCoSb, whose gaps reach 2.2 eV, it fell short of all 14 measured coefficients, typically by a third. Our checks add no k-points between the lines that a note describes, so a value can occasionally be off by several times what they show, above all where many bands cross near an edge, as in a supercell."}, "notes": ["Each mass is that of one parabolic band with as many holes and the same conductivity or Seebeck coefficient.", "The values without an axis are for grains of all orientations side by side.", "While one sign of carrier conducts, the coefficient depends on how the relaxation time changes with energy, and not on its length. The second set of values has scattering in proportion to the density of states, which in doped crystals missed measurements by more, nearly always falling short, and sometimes had the wrong sign.", "Doping only moves the Fermi level in the static crystal's bands, which is crude at 10²¹ per cm³. Phonon drag and polarons are left out, and whether the crystal can be so doped or so heated isn't calculated.", "The remaining notes are on the crystal's structure and ground state.", "The gap in r²SCAN is typically 20 to 30% too narrow, by our tests."], "caution": "Some of these results are doubtful; see the notes after them.", "structure": {"cell": {"a": 11.678, "b": 12.505, "c": 4.09}, "sites": [["Ba", "2a", 0, 0, 0], ["La", "4g", 0.1195, 0.3551, 0], ["In", "4h", 0.2087, 0.6212, 0.5], ["S", "2d", 0, 0.5, 0.5], ["S", "4g", 0.1402, 0.7141, 0], ["S", "4h", 0.0861, 0.1944, 0.5], ["S", "4h", 0.2136, 0.9373, 0.5]], "relaxed_in": "r²SCAN", "starting_structure": "a calculated one from the Open Quantum Materials Database"}, "values": {"net_doping_per_cm3": [1e+18, 1e+19, 1e+20, 1e+21], "seebeck_coefficient_microvolt_per_K": {"300 K": [476, 282, 131, 104], "600 K": [646, 450, 270, 137], "900 K": [729, 531, 338, 163]}, "seebeck_coefficient_with_scattering_by_density_of_states_microvolt_per_K": {"300 K": [407, 213, 47, -19], "600 K": [524, 327, 140, 14], "900 K": [607, 409, 216, 59]}, "seebeck_coefficient_by_axis_microvolt_per_K": {"a": {"300 K": [470, 276, 124, 118], "600 K": [645, 449, 270, 139], "900 K": [724, 527, 333, 155]}, "b": {"300 K": [481, 288, 136, 69], "600 K": [639, 443, 261, 134], "900 K": [735, 538, 345, null]}, "c": {"300 K": [493, 301, 150, 82], "600 K": [654, 457, 273, 131], "900 K": [739, 541, 347, 176]}}, "conductivity_over_relaxation_time_1e18_per_ohm_m_s": {"300 K": [0.037, 0.36, 2.9, 17], "600 K": [0.022, 0.22, 2.0, 14], "900 K": [0.015, 0.15, 1.4, 12]}, "conductivity_over_relaxation_time_by_axis_1e18_per_ohm_m_s": {"a": {"300 K": [0.076, 0.73, 5.7, 34], "600 K": [0.044, 0.43, 3.9, 28], "900 K": [0.029, 0.29, 2.8, 23]}, "b": {"300 K": [0.016, 0.16, 1.4, 6.6], "600 K": [0.0097, 0.096, 0.87, 5.6], "900 K": [0.0065, 0.065, 0.63, null]}, "c": {"300 K": [0.019, 0.19, 1.7, 10], "600 K": [0.013, 0.13, 1.2, 8.5], "900 K": [0.0091, 0.091, 0.88, 7.2]}}, "fermi_level_below_the_valence_band_top_eV": {"300 K": [-0.08, -0.02, 0.07, 0.19], "600 K": [-0.24, -0.12, 0.0, 0.16], "900 K": [-0.45, -0.27, -0.09, 0.11]}, "conductivity_mass_in_electron_masses": {"300 K": [0.76, 0.78, 0.96, 1.7], "600 K": [1.3, 1.3, 1.4, 2.0], "900 K": [1.9, 1.9, 1.9, 2.4]}, "seebeck_mass_in_electron_masses": {"300 K": [0.87, 0.88, 1.1, 3.8], "600 K": [1.6, 1.6, 1.9, 2.7], "900 K": [2.1, 2.1, 2.1, 2.3]}, "highest_power_factor_over_relaxation_time_1e10_W_per_m_K2_s": {"300 K": 18, "600 K": 27, "900 K": 31}, "doping_at_that_power_factor_per_cm3": {"300 K": 1e+21, "600 K": 9e+20, "900 K": 9e+20}, "seebeck_coefficient_at_that_power_factor_microvolt_per_K": {"300 K": 104, "600 K": 146, "900 K": 174}, "gap_of_these_bands_eV": 2.23}, "ground_state": {"method": "r²SCAN", "program": "dft", "energy_above_hull_meV_per_atom": 0, "magnetic_order": "none"}, "notes_on_the_results": {"notes": ["The bands are r²SCAN's, corrected by a fit to HSE06's own levels at 34 k-points. Near the edges the fit misses a point that is left out of it by about 3 meV, on average.", "The bands have a gap of 2.23 eV, against a gap of 1.76 eV in r²SCAN with spin–orbit coupling. HSE06 places f bands only roughly, so these results would be unreliable if the narrow f bands of La lay near a band edge, which this calculation doesn't tell.", "The sums count the calculated bands' states within 1.2 eV of the band edges, with BoltzTraP2's limit on the Fermi function's argument (fd._FD_XMAX) set to 60. For the second set, our script finds the mean squared velocity at each energy in bins of 0.005 meV, on up to eight randomly shifted k-meshes.", "BoltzTraP2 interpolated the bands from 266 k-points that symmetry leaves distinct, and misses further points near the edges by about 4 meV. The crystal's lattice planes lie up to 12.5 Å apart, so each k-point near a band edge was put on a line of 12 across the zone, at right angles to those planes. As a check, the sums were repeated with lines of half as many, and with a Fourier series that is smoother from one line to the next, each time with other random shifts. That changes the given tables of Seebeck coefficients and conductivities by 5% or less, with a coefficient's size taken as at least 86 μV/K and at most 500. Any that it changes by over 5%, or doesn't give, is null, as is an axis's coefficient wherever its conductivity is. So is any mass or power factor that rests on one, or itself changes by over 10%, or whose best doping isn't settled.", "The highest power factor is sought among the dopings of 10¹⁷ to 10²¹ per cm³ that give the coefficient the carriers' own sign, and leave the Fermi level within 0.5 eV of the gap. At 300 K it is still rising at one of those limits."]}, "run_times": {"this_property": ["r²SCAN+SOC single point with band energies, 6 runs (24 atoms, 20 k-points): from 42 s (bands at 7 k-points) to 85 s (bands at 37 k-points) on 16 vCPUs (Intel Xeon), summing to 6.0 min.", "Gaussian-process model of a hybrid's correction to the bands, 3 runs: 1 s each on 4 vCPUs (Intel Xeon), summing to 3 s.", "HSE06+SOC single point with band energies, 3 runs (24 atoms, 6 k-points, light settings): from 2.1 min (bands at 9 k-points) to 4.3 min (bands at 12 k-points) on 32 vCPUs, summing to 9.7 min.", "r²SCAN+SOC single point with band energies, 3 runs (24 atoms, 20 k-points): from 85 s to 3.5 min (both of those: bands at 56 k-points) on 16 vCPUs (Intel Xeon), summing to 6.7 min.", "BoltzTraP2, band interpolation and Boltzmann transport, 3 runs (24 atoms, 20 bands): from 12 s (266 irreducible k-points) to 15 s (179 irreducible k-points) on 4 vCPUs (AMD EPYC), summing to 42 s.", "Together these used 8.6 vCPU-hours."]}}